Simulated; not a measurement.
{"formula": "Au5Zn6", "space_group": "Immm", "property": "optical response and colour of a metal", "method": {"name": "r²SCAN", "program": "dft", "known_error": "In our tests on 21 metals, its reflectance near 633 nm missed the measured one by 4 percentage points in the median, but by 19 to 28 in copper, TiN and AuAl₂, and in an earlier test by 38 in VN."}, "notes": ["The spectrum is that of independent particles, without local fields or spin–orbit coupling. The free electrons' damping isn't calculated, but taken as 0.1 eV. The transitions between bands are smeared by 0.1 eV, and their lifetimes, which would smooth peaks and dips, are left out.", "A reflectance is a flat surface's at normal incidence, and the colour is that of its mirror reflection in daylight. They and ε are means over polarisations. The film is free-standing and has that mean ε, and the sunlight is AM1.5G. The sphere is far smaller than the wavelength, and a value for a range is a mean over photon energy.", "r²SCAN puts the filled d bands of Au too high, so any transitions from them begin too low, in a true metal by some tenths of an eV.", "The lowest plasmon is taken as the first energy at which ε₁ rises through zero with an ε₂ under 2, or under 5 if that zero is sharp."], "structure": {"cell": {"a": 4.306, "b": 6.499, "c": 12.782}, "sites": [["Au", "2a", 0, 0, 0], ["Au", "4i", 0, 0, 0.3336], ["Au", "4j", 0.5, 0, 0.1714], ["Zn", "4h", 0, 0.2342, 0.5], ["Zn", "8l", 0, 0.2652, 0.1541]], "relaxed_in": "r²SCAN", "starting_structure": "a calculated one from the Alexandria database"}, "values": {"unscreened_plasma_energy_of_free_electrons_eV": 7.17, "least_unscreened_plasma_energy_over_polarisations_eV": 6.9, "polarisation_of_plasmon_and_onset": "none, as they are those of the mean ε", "lowest_plasmon_eV": null, "interband_onset_eV": null, "reflectance_percent": {"450 nm": 63, "550 nm": 73, "633 nm": 78, "650 nm": 79}, "permittivity_at_633_nm": {"ε1": -17, "ε2": 12}, "interband_ε2": {"0.5 eV": 97, "0.75 eV": 78, "1 eV": 40, "1.25 eV": 27, "1.5 eV": 17, "2 eV": 11, "3 eV": 9.4, "5 eV": 3.8}, "plasmonic_quality_−ε1/ε2_at_633_nm": 1.4, "colour_CIELAB": {"L*": 88, "a*": 1, "b*": 8, "C*": 8}, "sunlight_absorbed_by_an_opaque_piece_percent": 21, "daylight_through_a_10_nm_film_percent": 30, "width_of_hyperbolic_range_eV": 0.0, "absorption_of_a_small_sphere_in_water_um2_per_um3": {"400 to 700 nm": 18, "700 to 1350 nm": 1.9}, "mean_interband_ε2_from_800_to_2500_nm": 49}, "ground_state": {"method": "r²SCAN", "program": "dft", "energy_above_hull_meV_per_atom": 16, "magnetic_order": "none"}, "notes_on_the_results": {"notes": ["The free electrons' plasma energy is 7.17 eV (7.3 along a, 7.4 along b and 6.9 along c). The mean ε₁ first rises through zero at 7.09 eV, but with an ε₂ of 2.9 that is too damped to count as a plasmon. With such a loss a zero counts only if its width is under a fifth of its energy, and this one's width is more than that energy. The mean ε has no plasmon up to 22 eV.", "The mean ε₂ of the transitions between bands is already over 1 at 0.3 eV, the lowest energy that is looked at, so no onset is given.", "The absorption of a small sphere of it in water has no strong, clear peak between 0.5 and 5 eV, but rises to 127 μm² per μm³ by 5 eV. The sphere's plasmon needs ε₁ near −3.5 and a small ε₂.", "From 6.94 eV to 7.22 eV, ε₁ is negative for one polarisation and positive for another. But to count as hyperbolic it has to be larger in size than ε₂ in both, and no such range is 0.05 eV wide. Within that stretch it comes nearest at 7.08 eV, where ε is −0.03 + 3.0i along a, −0.11 + 2.9i along b and 0.11 + 3.0i along c."]}, "run_times": {"this_property": ["r²SCAN single point with independent-particle optics (11 atoms, 320 k-points, 160-point k-mesh for the optics, 140 bands, k·p interpolation between the k-points): 1.7 min on 4 vCPUs (AMD EPYC)."]}}